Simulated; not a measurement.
{"formula": "Cs2GeBr2Cl4", "space_group": "I4/mmm", "property": "relaxed structure and formation energy", "method": {"name": "r²SCAN+rVV10", "program": "dft"}, "notes": ["A learned potential took the relaxation's first steps, and DFT finished it. No distortion of lower symmetry was looked for, except any that an order of spins or orbitals brings, so the crystal may be unstable against one.", "The hull is built from a list of measured and predicted phases of these elements, in the same method. Most of those were relaxed by a learned potential and then loosely by DFT, which in a few left the potential's cell as it was.", "The formation energy is relative to bcc Cs, diamond Ge, solid Br₂ and Cl₂ molecules.", "Our list of phases has no other structure of this formula, so none was compared.", "The gap of a halide in r²SCAN+rVV10 is typically 25 to 35% too narrow, by our tests."], "structure": {"cell": {"a": 7.407, "c": 9.997}, "sites": [["Cs", "4d", 0, 0.5, 0.25], ["Ge", "2a", 0, 0, 0], ["Br", "4e", 0, 0, 0.2482], ["Cl", "8h", 0.2218, 0.2218, 0]], "relaxed_in": "r²SCAN+rVV10", "before_relaxation": {"source": "a calculated one from the Alexandria database", "space_group": "I4/mmm", "cell": {"a": 7.711, "c": 10.469}, "sites": [["Cs", "4d", 0, 0.5, 0.25], ["Ge", "2a", 0, 0, 0], ["Br", "4e", 0, 0, 0.24], ["Cl", "8h", 0.2152, 0.2152, 0]]}}, "values": {"formation_energy_eV_per_atom": -1.595, "energy_above_hull_meV_per_atom": 4, "cohesive_energy_eV_per_atom": 3.13, "band_gap_eV": 1.79, "gap_is_direct": true, "least_direct_gap_eV": 1.79, "density_g_per_cm3": 3.88, "volume_Å3_per_atom": 30.47, "magnetic_order": "none", "dimensions_of_bonding": 3, "is_polar": false, "nearest_neighbours_Å": {"Ge–Cl": 2.32, "Ge–Br": 2.48, "Cs–Cl": 3.63}, "neighbours": {"Cs": "8 Cl at 3.63 Å and 4 Br at 3.70 Å [CsCl₈Br₄ cuboctahedron]", "Ge": "4 Cl at 2.32 Å and 2 Br at 2.48 Å [GeCl₄Br₂ octahedron]", "Br": "1 Ge at 2.48 Å and 4 Cs at 3.70 Å", "Cl": "1 Ge at 2.32 Å and 4 Cs at 3.63 Å"}, "lowest_mixture_of_other_formulas": [{"formula": "Cs2GeCl6", "space_group": "Fm-3m", "share_of_atoms": 0.667, "formation_energy_eV_per_atom": -1.744, "structure_is_from": "the Materials Project"}, {"formula": "Cs2GeBr6", "space_group": "Fm-3m", "share_of_atoms": 0.333, "formation_energy_eV_per_atom": -1.308, "structure_is_by_analogy": true}], "energy_above_that_mixture_meV_per_atom": 4}, "notes_on_the_results": {"notes": ["The relaxed crystal is itself among the listed phases, one from Alexandria.", "No moments survive from a start with parallel spins.", "The band gap is direct, at Γ."], "on_the_method": {"known_error": "On compounds with a large volume per atom in our tests, it missed measured formation enthalpies by 0.06 eV per atom and volumes by 1.7% on average. Its competing phases and elements may have used any of our builds. Put on one zero, their energies agreed within 0.13 meV per atom in nine of ten, but about one magnetic run in fifty ended in another state."}}, "run_times": {"relaxation_and_ground_state": ["The learned potential PET-MAD, first guess at the structure, which DFT may not use (9 atoms): 19 s on 4 vCPUs (AMD EPYC).", "r²SCAN+rVV10 single point, 2 runs (9 atoms): 11 s (3×3×3 k-mesh, spin-polarised) and 13 s (5×5×5 k-mesh) on 4 vCPUs (Intel Xeon).", "r²SCAN+rVV10 relaxation (9 atoms, 3×3×3 k-mesh, 5 steps): 14 s on 4 vCPUs (Intel Xeon).", "r²SCAN+rVV10 single point with band energies, 2 runs (9 atoms, 45 k-points): 10 s (bands at 10 k-points) and 16 s (bands at 37 k-points) on 4 vCPUs (Intel Xeon).", "Together these used 5.5 vCPU-minutes."]}}